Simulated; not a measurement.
{"step": "Ru(tmm)(CO)* → Ru(CO)* + tmm*", "abbreviations": {"tmm": "trimethylenemethane, C4H6"}, "face": "RuAl(110)", "about": "Part of a network of reactions for the thermal atomic layer deposition of RuAl on itself. The slab was cut from the crystal at rev-vdW-DF2's lattice (a = 2.993 Å), and is 6.3 Å thick, with its lowest 50% of atoms held and Al and Ru outermost. In rev-vdW-DF2 its surface energy is 42% above that of the lowest face that was tried, (100), at chemical potentials midway between those of the film's equilibria with its two neighbouring solids. In rev-vdW-DF2's tests of this slab with Cl, CO and an adatom, a finer k-mesh than the energies' moved an energy of adsorption by up to 0.007 eV (0.4%), a wider cell (where the site was the same) by 0.01 eV (0.6%), and more held layers by 0.05 eV (2.7%), where the percentages are of those energies' mean size. The clean slab has no moment in rev-vdW-DF2, but r²SCAN+rVV10 has a magnetic state that is 1 meV an atom lower, which isn't used.", "method": "Plane-wave PAW DFT in our DFT code. rev-vdW-DF2 made the structures and vibrations, from starts that learned potentials proposed, and r²SCAN+rVV10, optB88-vdW and RPBE are single points on those structures. optB88-vdW is close kin to rev-vdW-DF2, so their agreement shows little, and RPBE has no dispersion, so it binds large fragments too weakly. A star marks what is adsorbed. Each fragment is alone in its cell on a clean face, where a film that grows is crowded and rough. Energies are electronic, with no zero-point energy unless they say so. The slab is Al32Ru32, with its lowest 32 atoms held, in a cell of 1.01 nm² by 25 Å, with a dipole correction. Its k-mesh is 2×2 shifted for structures and 3×3 for energies, which are extrapolated from a Gaussian smearing of 0.2 eV. Each energy had a search for lower electronic states. rev-vdW-DF2's also tested for a magnet, and the other methods have spin only where it found one. Wavenumbers are with the slab held still, so by the reduced mass the stretch of a bond to one of its atoms is too low, by up to about half where that atom is much the lighter. Reactants and products are each at their lowest found, and apart, from runs that aren't among those timed here. Atoms count as bonded within 1.22 times the sum of their covalent radii plus 0.1 Å, and hollows of different stacking aren't told apart.", "search": "The learned potential PET-MAD began 32 scans, and refined the lowest, which it also tried at 24 other places. Another learned potential climbed from 32 copies of the lowest tops. DFT tried 3 of the lowest paths, and a lower one may exist. Moves between sites and conformers are taken to be faster than the step. One calculator jumped between all these structures, which is the likely cause of any warning on its trajectory's energy.", "known_errors": ["Against 15 barriers of small molecules on Ru, Rh, Ir and NiAl, derived from measurements (three are those of functionals that match molecular beams, one of them RPBE), the mean absolute error was 0.41 eV (46% of the mean size) in rev-vdW-DF2, 0.50 (55%) in r²SCAN+rVV10, 0.35 (39%) in optB88-vdW and 0.16 (18%) in RPBE. On average rev-vdW-DF2 put the 7 from the gas 0.56 eV (77%) too low, the 5 splittings on the surface 0.29 eV (31%) too low and the 3 recombinations 0.28 eV (22%) too high. In rev-vdW-DF2, 29 differences between them of over 0.2 eV (0.87 on average) were 58% off, and 86% had the right sign. So rev-vdW-DF2 missed our pass mark (0.2 eV and 25%, with differences under 50% off and 85% right in sign). RPBE met it. Trends between faces are barely tested. No measured case had a halogen, a precursor or a large ligand, or was on Mo or a silicide.", "In all 26 whole reactions that were checked against tabulated enthalpies (of metal halides, carbonyls and RuO₄), all four methods put the way from the gaseous precursor to the film too far uphill, by a mean 1.6 to 1.9 eV a molecule (47% to 57% of the mean size). Their spread doesn't show this error, and how it's shared among the steps is unknown.", "A random 162 steps were searched again on PET-MAD alone, about three times as hard and from another seed. In rev-vdW-DF2 its top was over 0.1 eV lower (about 14% of a typical barrier) in 24, and that much higher in 11. Only 10 of the lower ones were converged saddles that lead to the products, and those were at most 0.5 eV lower.", "As a test of the program alone, VASP made r²SCAN+rVV10 single points on the same structures for 1099 steps of smaller fragments without spin. Its barriers differed from our DFT code's by a mean 0.004 eV (0.6% of their mean size), and by at most 0.03."], "outcome": "On the lowest proposed path DFT found no saddle, and its products relaxed straight back to the reactants. The path may rise further, so the barrier is a lower bound for it. The top is no stationary point: DFT relaxed it with its reacting coordinates held where PET-MAD's path was highest, and with springs on any other bond within the adsorbate that was about to part.", "top_above_the_reactants_eV": {"rev-vdW-DF2": 0.69, "r²SCAN+rVV10": 0.76, "optB88-vdW": 0.66, "RPBE": 0.76, "range": "0.10 eV, 14% of their mean size (0.10 eV without RPBE)"}, "reaction_energy_eV": {"rev-vdW-DF2": 0.67, "r²SCAN+rVV10": 0.69, "optB88-vdW": 0.68, "RPBE": 0.72, "range": "0.05 eV, 7% of their mean size (0.02 eV without RPBE)", "signs": "agree"}, "rates": {"about": "By transition-state theory, at kT/h over the highest in free energy of the top and the two sides, with no tunnelling, diffusion or count of equivalent paths. Where two fragments meet, a constant is per site, and is to be multiplied by both coverages. The adsorbate's atoms vibrate harmonically on a rigid slab, with imaginary modes and those under 50 cm⁻¹ raised to that, which understates the entropy of what is loosely bound.", "°C": [200, 300, 400], "forward": {"rev-vdW-DF2_zero_point_change_to_the_top_eV": 0.0, "rev-vdW-DF2_prefactor_over_the_top_at_300_°C_per_s": "3.6e+12", "log10_rate_constant_per_s": {"rev-vdW-DF2": [5.1, 6.5, 7.4], "r²SCAN+rVV10": [4.4, 5.8, 6.9], "optB88-vdW": [5.2, 6.6, 7.6], "RPBE": [4.4, 5.8, 6.9], "range": [0.8, 0.8, 0.7], "range_without_RPBE": [0.8, 0.8, 0.7]}}, "backward": {"rev-vdW-DF2_zero_point_change_to_the_top_eV": -0.03, "rev-vdW-DF2_prefactor_over_the_top_at_300_°C_per_s": "5.3e+12", "log10_rate_constant_per_s": {"rev-vdW-DF2": [12.9, 12.9, 12.9], "r²SCAN+rVV10": [12.3, 12.4, 12.5], "optB88-vdW": [13.0, 13.1, 13.1], "RPBE": [12.6, 12.6, 12.7], "range": [0.7, 0.7, 0.6], "range_without_RPBE": [0.7, 0.7, 0.6]}}}, "in_rev-vdW-DF2": {"apart": {"Ru(tmm)(CO)*": "Ru to 1 Al and 2 Ru; C to 1 Ru (×3); C to 2 Ru; H to 1 Ru", "Ru(CO)*": "Ru to 2 Al and 2 Ru; C to 1 Al and 2 Ru; O to 1 Ru", "tmm*": "C to 1 Ru (×4)"}, "along_the_path": {"before": {"eV_against_the_top_on_the_structures_mesh": -0.56, "parting_Ru1–C2_Å": 2.05, "bonded": "Ru to 1 Al and 2 Ru; C to 1 Ru (×4)"}, "top": {"eV_against_the_top_on_the_structures_mesh": 0.0, "parting_Ru1–C2_Å": 2.77, "bonded": "Ru to 1 Al and 2 Ru; C to 1 Ru (×5)"}}, "at_the_top": {"bonds_to_the_slab_Å": {"Ru1–Ru(s)": [2.33, 2.65], "Ru1–Al(s)": [2.42], "C2–Ru(s)": [2.28], "C5–Ru(s)": [2.13], "C6–Ru(s)": [2.19], "C9–Ru(s)": [2.28], "C12–Ru(s)": [1.97]}, "own_bonds_Å": {"Ru1–H4": 1.93, "C2–C5": 1.44, "C5–C6": 1.48, "C5–C9": 1.44, "Ru1–C12": 2.03, "C12–O13": 1.2}, "bader_charge_e": -1.33, "bader_charges_e": {"Ru1": -0.24, "C2": -0.22, "C5": -0.06, "C6": -0.16, "C9": -0.27, "C12": 0.63, "O13": -1.11}, "work_function_eV": {"clean": 4.91, "with_it": 4.62}, "d_band_centre_of_the_bonded_atoms_when_clean_eV": -0.83, "largest_move_of_a_slab_atom_Å": 0.26, "wavenumbers_cm-1": "51 68 99 125 127 139 189 210 293 317 370 389 398 413 427 448 577 609 687 756 824 899 930 933 984 1001 1016 1275 1301 1387 1395 1429 1721 2599 2923 2931 3006 3035 3042", "structure_Å": "Ru1 0.00 0.00 1.84; C2 -2.72 0.34 2.24; H3 -3.38 -0.43 2.66; H4 -1.71 0.20 2.72; C5 -3.19 1.70 2.22; C6 -2.30 2.88 2.18; H7 -1.31 2.67 2.63; H8 -2.75 3.76 2.65; C9 -4.62 1.81 2.07; H10 -5.04 2.83 2.17; H11 -5.26 1.07 2.56; C12 1.94 0.56 2.03; O13 2.54 0.57 3.07; Al(s) -0.93 1.14 -0.08; Ru(s) -0.05 -1.46 0.02; Ru(s) 1.77 0.94 0.11; Ru(s) -3.54 1.03 0.23; Ru(s) -1.80 3.51 0.15"}}, "run_times": ["a search for a fragment's poses with the learned potential PET-MAD (77 atoms): 405 s on 16 vCPUs (AMD EPYC).", "a search for a step's saddles with the learned potential PET-MAD (77 atoms): 1,452 s on 16 vCPUs (AMD EPYC).", "rev-vdW-DF2 search for a saddle and its ends in our DFT code, with the learned potential PET-MAD choosing the steps (77 atoms): 2,208 s on 16 vCPUs (Intel Xeon).", "rev-vdW-DF2 relaxation of a slab in our DFT code (64 atoms): 22 s on 16 vCPUs (AMD EPYC).", "rev-vdW-DF2 single point on a slab in our DFT code, with a search for lower electronic states, 3 runs (64 to 77 atoms): 15 to 772 s each on 16 vCPUs (AMD EPYC, Intel Xeon).", "r²SCAN+rVV10 single point on a slab in our DFT code, with a search for lower electronic states, 2 runs (64 to 77 atoms): 202 to 252 s each on 16 vCPUs (Intel Xeon).", "optB88-vdW single point on a slab in our DFT code, with a search for lower electronic states, 2 runs (64 to 77 atoms): 29 to 38 s each on 16 vCPUs (AMD EPYC).", "RPBE single point on a slab in our DFT code, with a search for lower electronic states, 2 runs (64 to 77 atoms): 24 to 47 s each on 16 vCPUs (AMD EPYC, Intel Xeon).", "searches for saddles and their ends with a learned potential, and not DFT (77 atoms): 35 s on one shared H100.", "rev-vdW-DF2 force constants of an adsorbate by finite differences in our DFT code, 3 runs (77 atoms): 288 to 485 s each on 16 vCPUs (AMD EPYC, Intel Xeon)."]}